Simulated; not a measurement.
{"formula": "Hg2MnTa2Se6", "space_group": "C2/m", "property": "orbital make-up of the electronic states", "method": {"name": "r²SCAN+rVV10, with Löwdin's projections of the states", "program": "our DFT code", "known_error": "In our tests on 61 crystals, our DFT code and VASP agreed within 0.05 eV on a centre and 1 point on a share nine times in ten, but another choice of orbitals often changes a share by 10 to 60% of itself, and typically moves a centre by 0.1 eV, or by 0.3 for an early metal's d and 0.7 for a metal's p."}, "notes": ["Our DFT code projects the states on free atoms' orbitals, made orthogonal by Löwdin's method, and our own script averages over energy, so counts and shares are approximate.", "A shell's centre is the mean energy of the middle 80% of its filled states, over all its element's atoms, and its marks are the means around their 10% and 90% points. Its count includes its share of the bonds, so a formally empty shell has one too.", "Energies are from the Fermi level, and states are counted down to −12 eV, or −17 for Hg 5d, Ta 5d and Se 4p. A shell may have gaps between its marks, so its centre is a mean and needn't be a level. Weight in a distant band can pull a mark far out, and the centre too.", "Densities of states are of both spins, and are converged to about 5%, except beside narrow peaks and in dips. Those at the Fermi level are averaged over about 0.1 eV, so beside a steep edge they take in its tail.", "The rest of the states lies in shells that aren't named, such as most elements' outer s, or in no orbital, as between the atoms. Most metals' empty p shells aren't projected on, so their neighbours' counts and shares take in part of that weight.", "These states are calculated without spin–orbit coupling, which would split Hg 5d, Se 4p and Ta 5d.", "The remaining notes are on the crystal's structure and ground state.", "r²SCAN+rVV10 can give a metal moments that are too large, or that the real one lacks, and can choose the wrong order."], "caution": "The crystal's structure or ground state is in some doubt; see the notes after the results.", "structure": {"cell": {"a": 6.255, "b": 10.833, "c": 8.805, "beta": 104.94}, "sites": [["Hg", "4g", 0, 0.1779, 0], ["Mn", "2c", 0, 0, 0.5], ["Ta", "4h", 0, 0.3334, 0.5], ["Se", "4i", 0.275, 0, 0.3175], ["Se", "8j", 0.2355, 0.1698, 0.6815]], "relaxed_in": "r²SCAN+rVV10", "starting_structure": "a calculated one from the Alexandria database"}, "values": {"filled_shells": {"Hg 5d": {"electrons_per_atom": 10.0, "centre_eV": -5.72, "lower_mark_eV": -6.0, "upper_mark_eV": -5.3}, "Mn 3d": {"electrons_per_atom": 5.4, "centre_eV": -3.33, "lower_mark_eV": -4.7, "upper_mark_eV": -1.3}, "Ta 5d": {"electrons_per_atom": 3.7, "centre_eV": null, "lower_mark_eV": null, "upper_mark_eV": -1.2}, "Se 4p": {"electrons_per_atom": 4.5, "centre_eV": -3.48, "lower_mark_eV": -5.5, "upper_mark_eV": -1.3}}, "states_at_the_fermi_level_per_eV_per_atom": 0.063, "mean_states_per_eV_per_atom_in_ranges_from_the_fermi_level": {"−1.5 to 0 eV": 0.4, "−0.3 to 0 eV": 0.17, "0 to 0.3 eV": 0.25, "0 to 1.5 eV": 0.5}, "shares_at_the_fermi_level_percent": {"Ta 5d": 50, "Se 4p": 29, "Mn 3d": 10, "the rest": 12}, "states_at_the_fermi_level_per_eV_per_atom_of_its_element": {"Hg 5d": 0.001, "Mn 3d": 0.068, "Ta 5d": 0.17, "Se 4p": 0.033}}, "ground_state": {"method": "r²SCAN+rVV10", "program": "our DFT code", "energy_above_hull_meV_per_atom": 106, "magnetic_order": "antiferromagnetic"}, "notes_on_the_results": {"notes": ["Part of Ta 5d lies far down, among the s bands, which pull its lower mark down to −9.8 eV, and can pull its centre too, which comes out at −3.92 eV, so neither is given as a value.", "Within 1.5 eV of the Fermi level the density of states, per eV and atom and averaged over about 0.1 eV, is highest (0.95) at +1.45 eV. Within 1.5 eV of the Fermi level it is lowest (0.055) at −0.05 eV.", "The remaining notes are on the crystal's structure and ground state.", "The crystal's strongest bonds, judged by their lengths, formed layers before its relaxation, and now form a three-dimensional network.", "The ground state's bands, in r²SCAN+rVV10, touch or overlap only slightly, and that functional can close a real gap."]}, "run_times": {"this_property": ["Our DFT code, r²SCAN+rVV10 single point with density of states (22 atoms, 96 k-points, 528-point k-mesh for the density of states, spin-polarised): 5.3 min on 16 vCPUs (Intel Xeon)."]}}